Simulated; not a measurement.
{"formula": "ScGaTeO6", "space_group": "P-31c", "property": "infrared spectrum", "method": {"name": "r²SCAN, from the harmonic vibrations at Γ and the Born charges", "program": "dft", "known_error": "In our tests of r²SCAN on 200 measured infrared and Raman lines of 41 crystals, half of the frequencies were within 1.6% and nine in ten within 7%, soft ones worst, but no intensity was compared with a measurement."}, "notes": ["By symmetry, the optical modes are 3A1g + 8Eg, seen in Raman spectra alone; 5A2u + 9Eu, seen in infrared spectra alone; and 4A1u + 5A2g, seen in neither.", "Only a few kinds of bond are examined in naming a mode's motion, so it may also stretch others.", "The lines are at their harmonic, transverse frequencies. Stability away from Γ wasn't calculated. Intensities are areas, averaged over directions and for a mole of the formula as it's written. A relative one has the largest as 100, and is null where symmetry forbids the line. Brackets give the direction of the field that is absorbed. Only the main shares of the kinetic energy are given.", "The values leave out spin–orbit coupling.", "The remaining notes are on the crystal's structure and ground state.", "The gap in r²SCAN is typically 20 to 30% too narrow, by our tests."], "structure": {"cell": {"a": 5.038, "c": 9.15}, "sites": [["Sc", "2b", 0, 0, 0], ["Ga", "2c", "1/3", "2/3", 0.25], ["Te", "2d", "2/3", "1/3", 0.25], ["O", "12i", 0.0082, 0.3543, 0.6342]], "relaxed_in": "r²SCAN", "starting_structure": "a calculated one from the Alexandria database"}, "values": {"infrared_active_lines": 14, "strongest_line_cm-1": 508, "its_intensity_km_per_mol": 1686, "total_intensity_km_per_mol": 7863, "highest_polar_longitudinal_frequency_cm-1": 761, "lines": [{"frequency_cm-1": 116, "symmetry": "Eg", "relative_intensity": null, "raman_active": true, "kinetic_energy": "Te 45%, Ga 28%, O 27%"}, {"frequency_cm-1": 139, "symmetry": "A2g", "relative_intensity": null, "raman_active": false, "kinetic_energy": "Ga 73%, Te 22%"}, {"frequency_cm-1": 153, "symmetry": "A2u (∥ c)", "relative_intensity": 0, "raman_active": false, "kinetic_energy": "Ga 64%, Te 32%"}, {"frequency_cm-1": 161, "symmetry": "A2g", "relative_intensity": null, "raman_active": false, "kinetic_energy": "Te 58%, O 26%, Ga 16%"}, {"frequency_cm-1": 205, "symmetry": "Eu (⊥ c)", "relative_intensity": 2, "raman_active": false, "kinetic_energy": "Sc 84%"}, {"frequency_cm-1": 236, "symmetry": "A2u (∥ c)", "relative_intensity": 39, "raman_active": false, "kinetic_energy": "Sc 59%, O 40%"}, {"frequency_cm-1": 240, "symmetry": "Eu (⊥ c)", "relative_intensity": 0, "raman_active": false, "kinetic_energy": "O 85%"}, {"frequency_cm-1": 245, "symmetry": "Eu (⊥ c)", "relative_intensity": 51, "raman_active": false, "kinetic_energy": "Sc 86%"}, {"frequency_cm-1": 282, "symmetry": "Eg", "relative_intensity": null, "raman_active": true, "kinetic_energy": "O 61%, Ga 29%"}, {"frequency_cm-1": 307, "symmetry": "Eu (⊥ c)", "relative_intensity": 67, "raman_active": false, "kinetic_energy": "O 53%, Ga 44%"}, {"frequency_cm-1": 324, "symmetry": "A1u", "relative_intensity": null, "raman_active": false, "kinetic_energy": "Sc 91%"}, {"frequency_cm-1": 327, "symmetry": "Eg", "relative_intensity": null, "raman_active": true, "kinetic_energy": "O 59%, Ga 37%"}, {"frequency_cm-1": 338, "symmetry": "A2u (∥ c)", "relative_intensity": 18, "raman_active": false, "kinetic_energy": "O 68%, Sc 24%"}, {"frequency_cm-1": 354, "symmetry": "Eu (⊥ c)", "relative_intensity": 3, "raman_active": false, "kinetic_energy": "O 43%, Te 30%, Ga 16%"}, {"frequency_cm-1": 359, "symmetry": "Eg", "relative_intensity": null, "raman_active": true, "kinetic_energy": "O 73%, Te 24%"}, {"frequency_cm-1": 372, "symmetry": "A2g", "relative_intensity": null, "raman_active": false, "kinetic_energy": "O 92%"}, {"frequency_cm-1": 383, "symmetry": "A1u", "relative_intensity": null, "raman_active": false, "kinetic_energy": "O 99%"}, {"frequency_cm-1": 410, "symmetry": "Eu (⊥ c)", "relative_intensity": 63, "raman_active": false, "kinetic_energy": "O 92%", "motion": "stretches Ga–O"}, {"frequency_cm-1": 425, "symmetry": "A1g", "relative_intensity": null, "raman_active": true, "kinetic_energy": "O 100%"}, {"frequency_cm-1": 430, "symmetry": "Eg", "relative_intensity": null, "raman_active": true, "kinetic_energy": "O 94%", "motion": "stretches Ga–O"}, {"frequency_cm-1": 460, "symmetry": "A2u (∥ c)", "relative_intensity": 51, "raman_active": false, "kinetic_energy": "O 71%", "motion": "stretches Ga–O"}, {"frequency_cm-1": 508, "symmetry": "Eu (⊥ c)", "relative_intensity": 100, "raman_active": false, "kinetic_energy": "O 89%", "motion": "stretches Ga–O"}, {"frequency_cm-1": 522, "symmetry": "A2g", "relative_intensity": null, "raman_active": false, "kinetic_energy": "O 93%", "motion": "stretches Ga–O"}, {"frequency_cm-1": 529, "symmetry": "Eg", "relative_intensity": null, "raman_active": true, "kinetic_energy": "O 93%", "motion": "stretches Ga–O"}, {"frequency_cm-1": 589, "symmetry": "Eu (⊥ c)", "relative_intensity": 4, "raman_active": false, "kinetic_energy": "O 100%", "motion": "stretches Te–O"}, {"frequency_cm-1": 592, "symmetry": "A1g", "relative_intensity": null, "raman_active": true, "kinetic_energy": "O 100%", "motion": "stretches Ga–O"}, {"frequency_cm-1": 598, "symmetry": "Eg", "relative_intensity": null, "raman_active": true, "kinetic_energy": "O 100%", "motion": "stretches Te–O"}, {"frequency_cm-1": 606, "symmetry": "A1u", "relative_intensity": null, "raman_active": false, "kinetic_energy": "O 97%", "motion": "stretches Ga–O"}, {"frequency_cm-1": 620, "symmetry": "A2u (∥ c)", "relative_intensity": 38, "raman_active": false, "kinetic_energy": "O 89%", "motion": "stretches Te–O"}, {"frequency_cm-1": 674, "symmetry": "Eu (⊥ c)", "relative_intensity": 30, "raman_active": false, "kinetic_energy": "O 96%", "motion": "stretches Te–O"}, {"frequency_cm-1": 675, "symmetry": "Eg", "relative_intensity": null, "raman_active": true, "kinetic_energy": "O 95%", "motion": "stretches Te–O"}, {"frequency_cm-1": 730, "symmetry": "A1g", "relative_intensity": null, "raman_active": true, "kinetic_energy": "O 100%", "motion": "stretches Te–O"}, {"frequency_cm-1": 731, "symmetry": "A1u", "relative_intensity": null, "raman_active": false, "kinetic_energy": "O 95%", "motion": "stretches Te–O"}, {"frequency_cm-1": 756, "symmetry": "A2g", "relative_intensity": null, "raman_active": false, "kinetic_energy": "O 83%", "motion": "stretches Te–O"}]}, "ground_state": {"method": "r²SCAN", "program": "dft", "energy_above_hull_meV_per_atom": 23, "magnetic_order": "none"}, "notes_on_the_results": {"notes": ["The Born charges, as means over directions and each element's atoms, are 4.32 for Sc, 3.23 for Ga, 5.25 for Te and −2.13 for O. A line's dipole needn't follow from the mean Born charges, since their principal values run from 2.51 to 3.59 for Ga and from −3.01 to −1.27 for O."]}, "run_times": {"this_property": ["r²SCAN DFPT Γ-point phonons, permittivity and Born charges with their ground state (18 atoms, 48 k-points, further k-points of its own for the field's response): 25 s on 16 vCPUs (AMD EPYC)."]}}